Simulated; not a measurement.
{"formula": "La2RhSi", "space_group": "P2_1/m", "property": "relaxed structure and formation energy", "method": {"name": "r²SCAN", "program": "dft", "known_error": "On alloys and other crystals with few anions or none in our tests, it missed measured formation enthalpies by 0.05 eV per atom and volumes by 1.5% on average. Its competing phases and elements may have used any of our builds. Put on one zero, their energies agreed within 0.13 meV per atom in nine of ten, but about one magnetic run in fifty ended in another state."}, "notes": ["A learned potential took the relaxation's first steps, and DFT finished it. No distortion of lower symmetry was looked for, except any that an order of spins or orbitals brings, so the crystal may be unstable against one.", "The hull is built from a list of measured and predicted phases of these elements, in the same method. Most of those were relaxed by a learned potential and then loosely by DFT, which in a few left the potential's cell as it was.", "In our tests the cohesive energies of 22 transition metals missed by 0.4 eV per atom on average, and a compound carries its elements' errors in proportion.", "The states at the Fermi level are averaged over about 0.1 eV.", "A label such as La1 counts that element's sites, in the structure's order.", "The formation energy is relative to double hcp La, fcc Rh and diamond Si."], "structure": {"cell": {"a": 5.406, "b": 4.45, "c": 8.466, "beta": 98.45}, "sites": [["La", "2e", 0.2269, 0.25, 0.406], ["La", "2e", 0.7221, 0.25, 0.9432], ["Rh", "2e", 0.65, 0.25, 0.293], ["Si", "2e", 0.188, 0.25, 0.767]], "relaxed_in": "r²SCAN", "before_relaxation": {"source": "a calculated one from the Alexandria database", "space_group": "P2_1/m", "cell": {"a": 5.501, "b": 4.409, "c": 8.419, "beta": 99.99}, "sites": [["La", "2e", 0.2228, 0.25, 0.4105], ["La", "2e", 0.7228, 0.25, 0.9392], ["Rh", "2e", 0.6491, 0.25, 0.2923], ["Si", "2e", 0.1822, 0.25, 0.7711]]}}, "values": {"formation_energy_eV_per_atom": -0.814, "energy_above_hull_meV_per_atom": 35, "cohesive_energy_eV_per_atom": 5.31, "band_gap_eV": 0.0, "states_at_fermi_level_per_eV_per_atom": 0.77, "unenhanced_sommerfeld_coefficient_mJ_per_K2_per_mol_of_atoms": 1.82, "density_g_per_cm3": 6.74, "volume_Å3_per_atom": 25.18, "magnetic_order": "none", "dimensions_of_bonding": 3, "is_polar": false, "nearest_neighbours_Å": {"Rh–Si": 2.47, "La–Rh": 2.61}, "neighbours": {"La1": "4 Rh (1 at 2.61, 1 at 3.12 and 2 at 3.37 Å), 3 Si (1 at 3.09 and 2 at 3.34 Å) and 6 La (2 at 3.74, 2 at 3.83 and 2 at 3.85 Å)", "La2": "3 Rh (1 at 3.04 and 2 at 3.44 Å), 4 Si (1 at 3.05, 1 at 3.11 and 2 at 3.29 Å) and 6 La (2 at 3.51, 2 at 3.74 and 2 at 3.75 Å)", "Rh": "2 Si at 2.47 Å and 7 La (1 at 2.61 and 6 at 3.04 to 3.44 Å)", "Si": "2 Rh at 2.47 Å (128° apart) and 7 La at 3.05 to 3.34 Å"}, "lowest_mixture_of_other_formulas": [{"formula": "La5RhSi2", "space_group": "Pnma", "share_of_atoms": 0.462, "formation_energy_eV_per_atom": -0.703, "structure_is_by_analogy": true}, {"formula": "LaRhSi", "space_group": "P2_13", "share_of_atoms": 0.404, "formation_energy_eV_per_atom": -1.054, "structure_is_from": "the Materials Project"}, {"formula": "La4Rh3", "space_group": "I-43d", "share_of_atoms": 0.135, "formation_energy_eV_per_atom": -0.736, "structure_is_from": "the Materials Project"}], "energy_above_that_mixture_meV_per_atom": 35}, "notes_on_the_results": {"notes": ["Another structure of this formula, one from Alexandria in space group Amm2, lies 15 meV per atom above the crystal.", "No lower state came from starting with parallel or opposed spins. The first, coarse run had moments, which died in the relaxation."]}, "run_times": {"relaxation_and_ground_state": ["The learned potential PET-MAD, first guess at the structure, which DFT may not use (8 atoms): 11 s on 4 vCPUs (AMD EPYC).", "r²SCAN single point, 7 runs (8 atoms): from 10 s (160 k-points, light settings) to 82 s (168 k-points, spin-polarised, light settings) on 4 vCPUs, summing to 4.6 min.", "r²SCAN single point, 5 runs: from 12 s (8 atoms, 432 k-points) to 45 s (16 atoms, 84 k-points, spin-polarised, light settings) on 16 vCPUs, summing to 2.0 min.", "r²SCAN relaxation, 2 runs (8 atoms, 210 k-points, spin-polarised, 8 steps): 42 s each on 16 vCPUs (AMD EPYC).", "r²SCAN single point with band energies (8 atoms, 240 k-points, bands at 310 k-points): 20 s on 16 vCPUs (Intel Xeon).", "Together these used 80 vCPU-minutes."]}}